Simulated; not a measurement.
{"formula": "Sc3Co2Si3", "space_group": "Cmcm", "property": "Raman spectrum", "method": {"name": "harmonic modes at Γ, from force constants by displacements in r²SCAN", "program": "The DFT code, with our own scripts for the modes and their symmetries", "known_error": "In our tests on 8 metals, half of 23 measured Raman lines were met within 2.1%, but three were 13 to 15% off."}, "notes": ["Only a few kinds of bond are examined in naming a mode's motion, so it may also stretch others.", "The lines' areas aren't calculated.", "Scattering by magnons is left out.", "The k-points can move a metal's low modes far: in our tests a denser mesh raised one by half in one metal, and made a large imaginary one real in another.", "The remaining notes are on the crystal's structure and ground state.", "r²SCAN puts the magnetic metals Cr, Fe and Co too low in energy beside many of their compounds, so one that has been made can seem unstable, most of all where that element is among its competing phases.", "r²SCAN can give a metal moments that are too large, or that the real one lacks, and can choose the wrong order."], "caution": "Some of these results are doubtful; see the notes after them.", "structure": {"cell": {"a": 3.945, "b": 9.818, "c": 12.856}, "sites": [["Sc", "4c", 0, 0.14, 0.25], ["Sc", "8f", 0, 0.4189, 0.1121], ["Co", "8f", 0, 0.2874, 0.5843], ["Si", "4c", 0, 0.8347, 0.25], ["Si", "8f", 0, 0.1153, 0.0404]], "relaxed_in": "r²SCAN", "starting_structure": "a calculated one from the Materials Project"}, "values": {"lines_allowed_by_symmetry": 24, "strongest_line_cm-1": null, "strongest_line_percent_of_area": null, "strongest_line_efficiency_1e-9_per_cm_per_sr": null, "total_efficiency_1e-9_per_cm_per_sr": null, "lines": [{"frequency_cm-1": 120, "symmetry": "B1g", "kinetic_energy_and_motion": "Sc 79%, Si 16%"}, {"frequency_cm-1": 120, "symmetry": "Ag", "kinetic_energy_and_motion": "Sc 70%, Si 20%"}, {"frequency_cm-1": 146, "symmetry": "B3g", "kinetic_energy_and_motion": "Co 78%, Si 16%"}, {"frequency_cm-1": 161, "symmetry": "B3g", "kinetic_energy_and_motion": "Sc 67%, Co 19%"}, {"frequency_cm-1": 162, "symmetry": "B1g", "kinetic_energy_and_motion": "Co 78%, Si 17%"}, {"frequency_cm-1": 164, "symmetry": "B2g", "kinetic_energy_and_motion": "Co 83%, Si 17%"}, {"frequency_cm-1": 174, "symmetry": "Ag", "kinetic_energy_and_motion": "Co 79%"}, {"frequency_cm-1": 188, "symmetry": "B3g", "kinetic_energy_and_motion": "Sc 52%, Co 43%"}, {"frequency_cm-1": 189, "symmetry": "Ag", "kinetic_energy_and_motion": "Co 48%, Sc 47%"}, {"frequency_cm-1": 212, "symmetry": "Ag", "kinetic_energy_and_motion": "Co 51%, Sc 43%"}, {"frequency_cm-1": 214, "symmetry": "B1g", "kinetic_energy_and_motion": "Sc 95%"}, {"frequency_cm-1": 215, "symmetry": "B3g", "kinetic_energy_and_motion": "Sc 60%, Co 22%, Si 18%"}, {"frequency_cm-1": 232, "symmetry": "B2g", "kinetic_energy_and_motion": "Sc 99%"}, {"frequency_cm-1": 237, "symmetry": "B3g", "kinetic_energy_and_motion": "Sc 65%, Co 28%"}, {"frequency_cm-1": 253, "symmetry": "Ag", "kinetic_energy_and_motion": "Sc 91%"}, {"frequency_cm-1": 316, "symmetry": "Ag", "kinetic_energy_and_motion": "Si 71%, Sc 27%"}, {"frequency_cm-1": 327, "symmetry": "B3g", "kinetic_energy_and_motion": "Si 73%, Sc 24%; stretches Co–Si"}, {"frequency_cm-1": 343, "symmetry": "B1g", "kinetic_energy_and_motion": "Si 80%, Sc 20%"}, {"frequency_cm-1": 346, "symmetry": "Ag", "kinetic_energy_and_motion": "Si 87%; stretches Co–Si"}, {"frequency_cm-1": 351, "symmetry": "B3g", "kinetic_energy_and_motion": "Si 87%; stretches Co–Si"}, {"frequency_cm-1": 367, "symmetry": "Ag", "kinetic_energy_and_motion": "Si 94%"}, {"frequency_cm-1": 382, "symmetry": "B3g", "kinetic_energy_and_motion": "Si 80%, Sc 19%"}, {"frequency_cm-1": 410, "symmetry": "B2g", "kinetic_energy_and_motion": "Si 82%, Co 17%; stretches Co–Si"}, {"frequency_cm-1": 411, "symmetry": "B1g", "kinetic_energy_and_motion": "Si 82%, Co 17%; stretches Co–Si"}], "optical_modes_by_where_symmetry_allows_them": {"Raman": "8Ag + 5B1g + 3B2g + 8B3g", "infrared": "7B1u + 7B2u + 4B3u", "neither Raman nor infrared": "3Au"}}, "ground_state": {"method": "r²SCAN", "program": "dft", "energy_above_hull_meV_per_atom": 5, "magnetic_order": "antiferromagnetic", "kind_of_order_is_decided_in_this_method": false}, "notes_on_the_results": {"notes": ["In r²SCAN the crystal has no gap, so any laser would be in resonance.", "A separate calculation of its harmonic spectrum, by frozen waves, found no imaginary mode at its own wavevectors.", "The remaining notes are on the crystal's structure and ground state.", "The magnetic order is undecided, since the lowest states are too close to rank with confidence."]}, "run_times": {"this_property": ["r²SCAN finite-difference Γ-point phonons with their ground state (32 atoms, 180 k-points, spin-polarised): 2.4 h on 16 vCPUs (Intel Xeon)."]}}